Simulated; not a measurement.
{"formula": "K4RuH6", "space_group": "R-3c", "property": "refractive index and optical absorption", "method": {"name": "r²SCAN by independent particles, moved to HSE06's gap, without excitons, local fields, phonons or spin–orbit coupling", "program": "dft", "known_error": "In our tests on 54 crystals with direct gaps over 1.2 eV, it missed the refractive index measured below the gap by 3% on average, while Abbe numbers were about a quarter too high, and absorption near the edge was often only half the measured."}, "notes": ["The onsets share the error of HSE06's gap. In our tests on 13 compounds of Ru, Rh or Os without moments, to which it gave under 2.3 eV, HSE06's gap was always wider than the measured one, by 0.35 eV on average.", "The remaining notes are on the crystal's structure and ground state.", "The gap in r²SCAN is typically 20 to 30% too narrow, by our tests."], "caution": "Some of these results are doubtful; see the notes after them.", "values": {"refractive_index_at_long_wavelengths": 1.79, "electronic_permittivity": 3.21, "refractive_index_at_589_nm": 1.86, "refractive_index_at_589_nm_by_polarisation": {"across c": 1.86, "along c": 1.87}, "birefringence_at_long_wavelengths": 0.005, "birefringence_at_589_nm": 0.005, "abbe_number": null, "onset_of_direct_absorption_at_1_per_μm_eV": 2.95, "onset_above_band_gap_eV": 0.68, "onset_of_direct_absorption_at_10_per_μm_eV": 4.65, "direct_absorption_at_589_nm_per_μm": 0, "efficiency_of_an_ideal_solar_cell_0.5_μm_thick_by_direct_absorption_percent": 5.3}, "structure": {"cell": {"a": 10.131, "c": 12.896}, "sites": [["K", "6a", 0, 0, 0.25], ["K", "18e", 0.3711, 0, 0.25], ["Ru", "6b", 0, 0, 0], ["H", "36f", 0.0191, 0.1514, 0.4216]], "relaxed_in": "r²SCAN", "starting_structure": "a calculated one from the Alexandria database"}, "ground_state": {"method": "r²SCAN", "program": "dft", "energy_above_hull_meV_per_atom": 17, "magnetic_order": "none"}, "notes_on_the_results": {"notes": ["Every transition is moved up by 0.99 eV, which makes the least direct gap 2.27 eV, as in HSE06. That is also its band gap.", "The transition across r²SCAN's least direct gap, at Γ, is forbidden or nearly so: its Kane energy 2|p|²/m is under 0.01 eV. The first transition at that point whose mean Kane energy is 1 eV or more lies 1.93 eV higher.", "Direct absorption that is under 1 per μm, but can still matter in a thick piece, begins at the least direct gap of 2.27 eV.", "The polarisations' onsets lie close together: their spread, from where one reaches 1 per μm to where all do, is 0.03 eV.", "Up to 9 eV, the mean ε₂, smoothed by 0.1 eV, has peaks of 0.74 at 3.5 eV and 6.9 at 5.7 eV.", "The mean index rises by 0.0700 from 656 to 486 nm, for an Abbe number of 12.3, which doesn't count, since the crystal absorbs at or near those wavelengths.", "Sunlight (AM1.5G) offers 9.4 mA/cm² above the band gap of 2.27 eV, of which a film 500 nm thick on a mirror, with no reflection at its front, absorbs 3.0. With only the radiative loss of a perfect absorber with that gap, a film's efficiency would be 5.3%.", "Spin–orbit coupling, which is left out, narrows the band gap by 0.06 eV, and may move the onsets by as much."]}, "run_times": {"this_property": ["HSE06 single point with band energies (22 atoms, 54 k-points, bands at 2 k-points): 64 s on 16 vCPUs (Intel Xeon).", "r²SCAN single point with independent-particle optics (22 atoms, 54 k-points, 145 bands, k·p interpolation between the k-points): 79 s on 4 vCPUs (Intel Xeon).", "r²SCAN single point with independent-particle optics (22 atoms, 54 k-points, 1 k-point for the optics, 40 empty bands): 33 s on 4 vCPUs (Intel Xeon).", "Together these used 25 vCPU-minutes."]}}